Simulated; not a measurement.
{"formula": "Cs2AuBr5", "space_group": "I4mm", "property": "electric field gradients and quadrupole couplings", "method": {"name": "r²SCAN+rVV10", "program": "dft", "known_error": "These runs use's own PAW data, which differ from the ground state's."}, "notes": ["The gradients are for atoms at rest. Vzz is the tensor's principal value of largest size. A coupling is the size of eQVzz/h, for the isotope's tabulated quadrupole moment Q (Stone, IAEA, INDC(NDS)-0833, 2021). A site's number counts its element's sites in the structure's order.", "Spin–orbit coupling is left out, which can move the gradients at and beside Au. In our tests it moved some heavy elements' by next to nothing, and Bi's in Bi₂Se₃ by over half."], "caution": "The crystal's structure or ground state is in some doubt; see the notes after the results.", "structure": {"cell": {"a": 7.593, "c": 10.306}, "sites": [["Cs", "4b", 0, 0.5, 0], ["Au", "2a", 0, 0, 0.2349], ["Br", "2a", 0, 0, 0.9361], ["Br", "8c", 0.2304, 0.2304, 0.2535]], "relaxed_in": "r²SCAN+rVV10", "starting_structure": "a calculated one from the Alexandria database"}, "values": {"sites": {"Cs": {"Vzz_1e21_V_per_m2": 5.36, "asymmetry": 0.17, "isotope": "133Cs", "quadrupole_coupling_size_MHz": 0.444, "highest_NQR_line_MHz": 0.095}, "Au": {"Vzz_1e21_V_per_m2": -5.37, "asymmetry": 0.0, "Vzz_axis": "along c", "isotope": "197Au", "quadrupole_coupling_size_MHz": 71.0, "highest_NQR_line_MHz": 35.5}, "Br1": {"Vzz_1e21_V_per_m2": 8.71, "asymmetry": 0.0, "isotope": "79Br", "quadrupole_coupling_size_MHz": 65.0, "highest_NQR_line_MHz": 32.5}, "Br2": {"Vzz_1e21_V_per_m2": 53.6, "asymmetry": 0.1, "isotope": "79Br", "quadrupole_coupling_size_MHz": 400, "highest_NQR_line_MHz": 200}}}, "ground_state": {"method": "r²SCAN+rVV10", "program": "dft", "energy_above_hull_meV_per_atom": 18, "magnetic_order": "none"}, "notes_on_the_results": {"notes": ["By Löwdin's projections in the DFT code, Au's d orbitals hold 9.41 electrons, and dxy + dx²−y² − (dxz + dyz)/2 − dz² is −0.47, with z along the axis of Vzz. These counts move charge from anions to cations, so they compare only between sites with like neighbours, and to about 0.03 electron. A positive imbalance makes Vzz more positive, but uneven p orbitals, which aren't counted, often outweigh it.", "The gradient at Au is less sure than the known error says. Those of linear gold(I) were 11 to 38% too small, and those of square-planar gold(III) up to 1.9 mm/s off, most of all where the measured one is near zero.", "The remaining notes are on the crystal's structure and ground state.", "The crystal's relaxation moved far from the starting structure.", "In our tests on compounds of Rh, Ir, Pd, Pt or Au with oxygen or a halogen, so narrow a gap in r²SCAN+rVV10 was typically 45 to 65% narrower than HSE06's, which may itself be too wide."]}, "run_times": {"this_property": ["r²SCAN+rVV10 single point with electric field gradients (8 atoms, 5×5×5 k-mesh): 6 s on 4 vCPUs (AMD EPYC).", "r²SCAN+rVV10 single point (8 atoms, 5×5×5 k-mesh): 27 s on 4 vCPUs (Intel Xeon).", "Together these used 2.2 vCPU-minutes."]}}